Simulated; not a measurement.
{"formula": "Ag2GaAlO4", "space_group": "P-3m1", "property": "point defect", "of": {"defect": "Ga vacancy"}, "method": {"name": "r²SCAN supercell at one k-point, searched from several starting structures in PBEsol, corrected for its size, and set against HSE06's band edges", "program": "VASP 6.6.1, with our DFT code for the band edges and the permittivity, and pydefect 0.10.1 for the correction", "known_error": "This sort of defect wasn't checked systematically, but donors' levels deeper than 0.1 eV were 0.4 eV from measured ones on average, and anion vacancies' 0.6 eV, and localised holes were up to 0.8 eV too deep; formation energies were 0.5 eV off for Schottky and Frenkel pairs, nearly all in halides, and a like calculation of neutral oxygen vacancies was 0.8 eV off."}, "notes": ["Charges from +3 to −3 were calculated, in a supercell of 96 atoms whose images lie 10.2 Å apart. There, at one mean-value k-point, away from Γ, VASP relaxed 30 defect structures with PBEsol, and then, with r²SCAN, the best at each charge that the defect held. A relaxation stops, often at its first step in the second functional, once it is predicted to gain under 4 meV more in the first or 8 meV in the second, and that gain is counted. One that runs out of steps may have up to 50 meV left. The size correction (after Kumagai and Oba) uses a static permittivity of 8.2 to 11.4 by axis.", "At a charge of −1 or above, the vacancy's holes can bond the anions around it in many ways. So further starting structures brought those anions together, or moved one towards the empty site. The most promising new structures, if any, were also relaxed in r²SCAN, and count where it finds them clearly lower. A still lower one isn't ruled out.", "The remaining notes are on the crystal's structure and ground state.", "r²SCAN puts Cu's and Ag's filled d levels too high, so such a compound's gap is typically 0.8 to 1.5 eV too narrow, and can close."], "caution": "Some of these results are doubtful; see the notes after them.", "values": {"host_band_gap_eV": 2.42, "stable_charges": [1, -2, -3], "further_charges_may_be_stable": true, "transition_levels": [{"charges": "+1/-2", "above_valence_band_eV": 0.52, "below_conduction_band_eV": 1.9}, {"charges": "-2/-3", "above_valence_band_eV": 1.27, "below_conduction_band_eV": 1.16}], "formation_energy_with_fermi_level_at_valence_band_top_eV": {"+1": 5.74, "-1": 6.95, "-2": 7.31, "-3": 8.57}, "formation_energy_with_fermi_level_in_mid_gap_eV": 4.89, "growth_for_these_energies": {"chemical_potentials_from_elements_at_0_K_eV": {"Ga": -3.86}, "in_equilibrium_with": ["the phases into which the crystal would decompose, in its place", "elemental Ag", "solid AgAlO₂ from the Materials Project", "solid AgGaO₂ from the Materials Project", "solid Al₂O₃ from the Materials Project"]}, "unpaired_electrons": {"+1": 0, "-2": 1, "-3": 0}}, "structure": {"cell": {"a": 2.931, "c": 12.349}, "sites": [["Ag", "2d", "1/3", "2/3", 0.253], ["Ga", "1a", 0, 0, 0], ["Al", "1b", 0, 0, 0.5], ["O", "2d", "1/3", "2/3", 0.0827], ["O", "2d", "1/3", "2/3", 0.4238]], "relaxed_in": "r²SCAN", "starting_structure": "a calculated one from the Open Quantum Materials Database"}, "ground_state": {"method": "r²SCAN", "program": "our DFT code", "energy_above_hull_meV_per_atom": 8, "magnetic_order": "none"}, "notes_on_the_results": {"notes": ["Aligned by the mean electrostatic potential, HSE06's valence-band top lies 0.69 eV below r²SCAN's, and its conduction-band bottom 0.24 eV above r²SCAN's, whose gap is 1.49 eV with the supercell's settings. Unless it is said below, a deep level stays put while those edges move, so its depth changes by that edge's shift.", "The level (+1/−2) is where those two charges cross, but the charge 0 may be stable between them, since its hole might trap itself in so polar a crystal, and no distortion that would trap it was calculated. The charge of +1 may not be stable at all, since the state at a charge of 0 may lie lower. At the level (−2/−3) the hole is localised on a single O (one with 1 Ag and 2 Ga neighbours), though it is at the point of spreading. Its energy is taken from the orbital that it empties, in the distorted cell with that orbital filled, since r²SCAN would spread it out, and moves with the valence-band top from r²SCAN to HSE06. In our tests holes that spread this far over their neighbours came out 0.2 to 0.3 eV too deep in a cell of the usual size.", "At a charge of −3, its 6 nearest O (at first 1.98 Å away) move about 0.2 Å outwards. At a charge of +1, one O atom nearby moves 1.7 Å, into the empty site, and then has 2 O at 1.44 to 1.51 Å. At a charge of −2 the defect has the localised hole. 44% of its orbital is on one O, with 10% on one Ag nearby. The O's 2 bonds to Ga, of 1.90 Å, lengthen by 0.06 Å, and its bond to Ag, of 2.02 Å, lengthens by 0.01 Å.", "At a charge of −1 it or the atoms near it can rearrange, but the best such structure that was found misses being stable by 0.16 eV where it comes nearest: its 6 nearest O (at first 1.98 Å away) move by up to 0.3 Å outwards and 0.3 Å inwards, and two O have formed a bond of 1.53 Å.", "By these energies the crystal can't form from O₂ at 1000 K and 1 bar (−1.10 eV for O), so, of the growths that its competing phases allow, the one that needs the least of that gas is taken, whether or not it is the best. These energies put the crystal 8 meV per atom above its competing phases of other formulas, which is within the functional's error, so it is taken as level with them, which narrows the chemical potentials' range or fixes them.", "The following capture's numbers are only for information, and aren't settled, since the carrier is loosely trapped, and in GaN such a one's emission came out 0.8 eV too low. At a charge of −2 the defect can capture an electron from the conduction-band bottom, which frees 1.16 eV. The atoms then move, by 1.4 amu^½ Å in mass-weighted distance, and give 0.25 eV to phonons, so the emission peaks at 0.91 eV. Of that relaxation, 0.10 eV is the correction for the cell's size, mostly for the ions' polarisation beyond it. The motion and its forces are only those within the cell. By the forces that set off that motion, the phonons' mean energy is 50 meV, and so the Huang–Rhys factor is 5.0. That makes the band 0.26 eV wide at half its height in the cold, and 0.30 eV at 300 K. The two states' parabolas cross 0.82 eV up, which is the classical barrier to capture without light. Any error in HSE06's gap passes into these energies.", "These further numbers aren't settled. A state at a charge of 0 isn't counted, since this method can't put a further, loosely held hole on the same footing as the trapped first one. If it is counted, then by r²SCAN's own states, at +1, 0, −1, −2 and −3, without the trapped one, the metastable (0/−1) lies 0.28 eV above the valence-band top, and (+1/−1) lies 0.60 eV above the valence-band top. A carrier in a wide orbital is counted from its band edge there, and moves with it from r²SCAN to HSE06. The energy of so spread a hole depends on the cell. At its one k-point, the perfect crystal's highest filled level lies 0.04 eV below the valence-band top.", "With the Fermi level at the valence-band top, Ag on Ga's site and a distant vacancy of Ag together cost 2.4 eV less, so there this vacancy may turn into such a pair. Whether the perfect crystal traps a hole as deeply isn't known.", "The size correction reaches 2.2 eV, so the energy at a charge of −3 is less sure. Only the nearest neighbours are listed, so longer bonds may be left out. HSE06 often makes so wide a gap too narrow, by a few tenths of an eV or, in the widest, by over 2 eV, so levels may lie further from one edge or both than is given, and one just inside the true gap may be missed. The edges' error also passes into the formation energies of charged states, and of those with a shallow or localised carrier."]}, "run_times": {"this_property": ["Our DFT code, r²SCAN single point (8 atoms, 128 k-points): 5 s on 4 vCPUs (AMD EPYC).", "Our DFT code, HSE06 single point with band energies (8 atoms, 225 k-points, bands at 3 k-points): 62 s on 16 vCPUs (AMD EPYC).", "Our DFT code, r²SCAN single point with band energies (8 atoms, 225 k-points, bands at 4 k-points): 7 s on 4 vCPUs (AMD EPYC).", "Our DFT code, r²SCAN DFPT Γ-point phonons, permittivity and Born charges with their ground state (8 atoms, 225 k-points, further k-points of its own for the field's response): 18 s on 16 vCPUs (AMD EPYC).", "pydefect, finite-size charge corrections, 40 runs: 2 to 5 s each on 4 vCPUs, summing to 1.7 min.", "Its runs, timed or not, include those on the perfect crystal, and any on an element, but not those behind its hull of competing phases."]}}